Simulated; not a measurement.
{"formula": "InS", "space_group": "Pnnm", "property": "band gap under pressure", "method": {"name": "r²SCAN, from cells of slightly less and more volume with the shape and atoms relaxed, at 0 K", "program": "dft", "known_error": "In our tests of r²SCAN on nine mostly stiff crystals without moments, the gap's dE/d ln V was on average 1.0 eV from the measured one and its dE/dP 7 meV per GPa, though a soft crystal's error per GPa can be many times that."}, "notes": ["The remaining notes are on the crystal's structure and ground state.", "The gap in r²SCAN is typically 20 to 30% too narrow, by our tests."], "caution": "Some of these results are doubtful; see the notes after them.", "values": {"gap_slope_with_pressure_meV_per_GPa": -291, "gap_slope_with_log_volume_eV": 5.72, "least_direct_gap_slope_with_log_volume_eV": 0.9, "hydrostatic_bulk_modulus_GPa": 19.6}, "structure": {"cell": {"a": 4.707, "b": 10.658, "c": 3.963}, "sites": [["In", "4g", 0.124, 0.1194, 0], ["S", "4g", 0.042, 0.6553, 0]], "relaxed_in": "r²SCAN", "starting_structure": "a calculated one from the Materials Project"}, "ground_state": {"method": "r²SCAN", "program": "dft", "energy_above_hull_meV_per_atom": 0, "band_gap_eV": 1.79, "magnetic_order": "none"}, "notes_on_the_results": {"notes": ["With 2% less and more volume (steps of 0.02 in ln V), and the shape and atoms relaxed, the pressure changes by +0.42 and −0.36 GPa, which is a bulk modulus of 19.6 GPa. Each 1% of volume changes a by 0.99%, b by −0.06% and c by 0.06%.", "The r²SCAN gap changes by −117 meV when squeezed and by +112 meV when stretched, so dE/d ln V is 5.72 eV and dE/dP is −291.3 meV per GPa.", "The least direct gap changes by −20 meV when squeezed and by +16 meV when stretched, so its dE/d ln V is 0.90 eV and its dE/dP is −45.9 meV per GPa.", "A slope of under 1 eV in the volume is within the method's error, so even its sign is unsure.", "The remaining notes are on the crystal's structure and ground state.", "The crystal's relaxation began in space group P2_1/c with 8 atoms in the primitive cell, and ended within 0.03 Å of the higher symmetry of space group Pnnm."]}, "run_times": {"this_property": ["r²SCAN relaxation in a fixed cell, 6 runs (8 atoms, 192 k-points): from 3 s (1 step) to 25 s (5 steps) on 16 vCPUs, summing to 82 s.", "r²SCAN single point with band energies, 3 runs (8 atoms, bands at 53 k-points): from 11 s (60 k-points) to 12 s (48 k-points) on 4 vCPUs (Intel Xeon), summing to 34 s.", "Together these used 24 vCPU-minutes."]}}